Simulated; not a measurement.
{"formula": "BaRuAl3", "space_group": "Pm-3m", "property": "electric field gradients and quadrupole couplings", "method": {"name": "r²SCAN", "program": "dft", "known_error": "In our tests on 74 crystals, 83 quadrupole couplings of various elements lay typically 10% from the measured ones, and within 25% four times in five, though small ones can be far off."}, "notes": ["The gradients are for atoms at rest. Vzz is the tensor's principal value of largest size. A coupling is the size of eQVzz/h, for the isotope's tabulated quadrupole moment Q (Stone, IAEA, INDC(NDS)-0833, 2021)."], "structure": {"cell": {"a": 4.825}, "sites": [["Ba", "1a", 0, 0, 0], ["Ru", "1b", 0.5, 0.5, 0.5], ["Al", "3c", 0, 0.5, 0.5]], "relaxed_in": "r²SCAN", "starting_structure": "a calculated one from the Alexandria database"}, "values": {"sites": {"Ba": {"Vzz_1e21_V_per_m2": 0.0}, "Ru": {"Vzz_1e21_V_per_m2": 0.0}, "Al": {"Vzz_1e21_V_per_m2": -6.69, "asymmetry": 0.0, "Vzz_axis": "along ⟨100⟩ (towards a neighbouring Ru)", "isotope": "27Al", "quadrupole_coupling_size_MHz": 23.7, "highest_NQR_line_MHz": 7.12}}}, "ground_state": {"method": "r²SCAN", "program": "dft", "energy_above_hull_meV_per_atom": 91, "magnetic_order": "none"}, "notes_on_the_results": {"notes": ["Among the atoms of Al, Vzz lies along 3 different directions.", "By Löwdin's projections, Al's p orbital along the axis of Vzz holds 0.82 electrons, and the two across it 0.54 each on average. These counts move charge from anions to cations, so they compare only between sites with like neighbours, and to about 0.03 electron. In our tests such counts followed large changes of a gradient, but not always those of about 10%."]}, "run_times": {"this_property": ["r²SCAN single point with electric field gradients, 2 runs (5 atoms): 7 s (13×13×13 k-mesh) and 12 s (3,456 k-points) on 4 vCPUs (AMD EPYC).", "r²SCAN single point (5 atoms, 864 k-points): 12 s on 4 vCPUs (Intel Xeon).", "Together these used 2.1 vCPU-minutes."]}}